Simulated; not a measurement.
{"formula": "LaAgOTe", "space_group": "P4/nmm", "property": "elastic stiffness", "method": {"name": "r²SCAN, from the stresses under strains of about 1% with the atoms relaxed, at 0 K", "program": "dft", "known_error": "In our tests of r²SCAN on semiconductors and insulators without moments, the bulk modulus was typically 6% from the measured one (167 crystals), and the shear modulus 4%, mostly too high (57)."}, "notes": ["The constants are the independent ones, in Voigt's notation, with x along a and y in the plane of a and b.", "The first three moduli are a polycrystal's, as Hill's means of Reuss's and Voigt's bounds, and they give the sound speeds and the Debye temperature. The hydrostatic bulk modulus is a single crystal's, in the limit of zero pressure. The minimum conductivity is Cahill's estimate of what vibrations alone would carry in the same solid fully disordered, at high temperature, and isn't the crystal's.", "An elastically stable crystal can still have unstable vibrations.", "The values leave out spin–orbit coupling.", "The remaining notes are on the crystal's structure and ground state.", "r²SCAN puts Cu's and Ag's filled d levels too high, so such a compound's gap is typically 0.6 to 1.1 eV too narrow, and can close.", "With spin–orbit coupling a gap in r²SCAN is usually too narrow, so it needn't be nearer the real one than the gap without."], "structure": {"origin_choice": 2, "cell": {"a": 4.236, "c": 9.983}, "sites": [["Ag", "2a", 0.75, 0.25, 0], ["La", "2c", 0.25, 0.25, 0.3838], ["O", "2b", 0.75, 0.25, 0.5], ["Te", "2c", 0.25, 0.25, 0.802]], "relaxed_in": "r²SCAN", "starting_structure": "a calculated one, made by putting other elements into a structure from the Materials Project or the Crystallography Open Database and relaxing it with the learned potential PET-OMat"}, "values": {"bulk_modulus_GPa": 67.4, "shear_modulus_GPa": 32.8, "young_modulus_GPa": 84.7, "poisson_ratio": 0.29, "elastically_stable": true, "elastic_constants_GPa": {"C11": 130, "C12": 48.5, "C13": 46.6, "C33": 80.9, "C44": 30.4, "C66": 41.1}, "density_g_per_cm3": 7.24, "hydrostatic_bulk_modulus_GPa": 65.6, "bulk_modulus_bounds_GPa": [65.6, 69.3], "shear_modulus_bounds_GPa": [32.0, 33.6], "universal_anisotropy_index": 0.31, "bulk_over_shear_modulus": 2.06, "young_moduli_along_x_y_z_GPa": [98.2, 98.2, 56.5], "linear_compressibilities_along_x_y_z_per_TPa": [3.41, 3.41, 8.44], "longitudinal_sound_speed_km_per_s": 3.92, "transverse_sound_speed_km_per_s": 2.13, "mean_sound_speed_km_per_s": 2.38, "debye_temperature_K": 251, "minimum_lattice_thermal_conductivity_W_per_m_K": 0.57}, "ground_state": {"method": "r²SCAN", "program": "dft", "energy_above_hull_meV_per_atom": 0, "magnetic_order": "none"}, "run_times": {"this_property": ["r²SCAN relaxation in a fixed cell for the elastic constants, 2 runs (8 atoms, 100 k-points, 4 steps): 10 to 13 s each on 16 vCPUs (AMD EPYC).", "r²SCAN relaxation in a fixed cell for the elastic constants, 3 runs (8 atoms, 100 k-points): from 10 s (1 step) to 22 s (3 steps) on 4 vCPUs (AMD EPYC), summing to 53 s.", "Together these used 9.7 vCPU-minutes."]}}